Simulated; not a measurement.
{"formula": "Rh2FeAl", "space_group": "P4/mmm", "property": "relaxed structure and formation energy", "method": {"name": "r²SCAN", "program": "dft", "known_error": "On magnetic metals in our tests, it missed measured formation enthalpies by 0.08 eV per atom and volumes by 2% on average. Its competing phases and elements may have used any of our builds. Put on one zero, their energies agreed within 0.13 meV per atom in nine of ten, but about one magnetic run in fifty ended in another state."}, "notes": ["A learned potential took the relaxation's first steps, and DFT finished it. No distortion of lower symmetry was looked for, except any that an order of spins or orbitals brings, so the crystal may be unstable against one.", "The hull is built from a list of measured and predicted phases of these elements, in the same method. Most of those were relaxed by a learned potential and then loosely by DFT, which in a few left the potential's cell as it was.", "In our tests the cohesive energies of 22 transition metals missed by 0.4 eV per atom on average, and a compound carries its elements' errors in proportion.", "The states at the Fermi level are averaged over about 0.1 eV.", "The formation energy is relative to fcc Rh, ferromagnetic bcc Fe and fcc Al.", "r²SCAN puts the magnetic metals Cr, Fe and Co too low in energy beside many of their compounds, so one that has been made can seem unstable, most of all where that element is among its competing phases. In our tests, the formation energies of CoSb, Co₂P, Zr₂Co, HfCo₂, FeGe, FeSi and Cr₃Si lay about 0.1 to 0.2 eV per atom above measured ones, but those of Pt's alloys with Cr or Fe (CrPt₃, FePt, FePt₃ and Fe₃Pt) lay about as far below.", "r²SCAN can give a metal moments that are too large, or that the real one lacks, and can choose the wrong order."], "values": {"formation_energy_eV_per_atom": -0.715, "energy_above_hull_meV_per_atom": 6, "cohesive_energy_eV_per_atom": 5.5, "band_gap_eV": 0.0, "states_at_fermi_level_per_eV_per_atom": 0.27, "unenhanced_sommerfeld_coefficient_mJ_per_K2_per_mol_of_atoms": 0.63, "density_g_per_cm3": 9.06, "volume_Å3_per_atom": 13.23, "magnetic_order": "antiferromagnetic", "kind_of_order_is_decided_in_this_method": true, "net_moment_μB_per_formula_unit": 0.0, "dimensions_of_bonding": 3, "is_polar": false, "nearest_neighbours_Å": {"Rh–Al": 2.58, "Rh–Fe": 2.58}, "neighbours": {"Rh": "4 Fe at 2.58 Å, 4 Al at 2.58 Å and 6 Rh (2 at 2.96 and 4 at 2.99 Å)", "Fe": "8 Rh at 2.58 Å, 2 Fe at 2.96 Å and 4 Al at 2.99 Å", "Al": "8 Rh at 2.58 Å, 2 Al at 2.96 Å and 4 Fe at 2.99 Å"}, "lowest_mixture_of_other_formulas": [{"formula": "FeRh4Al3", "space_group": "Im-3m", "share_of_atoms": 0.667, "formation_energy_eV_per_atom": -0.949, "structure_is_from": "our own calculations"}, {"formula": "FeRh", "space_group": "Pm-3m", "share_of_atoms": 0.333, "formation_energy_eV_per_atom": -0.235, "structure_is_from": "the Materials Project"}], "energy_above_that_mixture_meV_per_atom": -4}, "structure": {"cell": {"a": 4.226, "c": 2.963}, "sites": [["Rh", "2e", 0, 0.5, 0.5], ["Fe", "1a", 0, 0, 0], ["Al", "1c", 0.5, 0.5, 0]], "relaxed_in": "r²SCAN", "before_relaxation": {"source": "a calculated one from the Open Quantum Materials Database", "space_group": "P4/mmm", "cell": {"a": 4.247, "c": 3.001}, "sites": [["Rh", "2e", 0, 0.5, 0.5], ["Fe", "1a", 0, 0, 0], ["Al", "1c", 0.5, 0.5, 0]]}}, "notes_on_the_results": {"notes": ["The crystal lies 6 meV per atom above another structure of this formula, one from the Materials Project in space group Fm-3m. That structure has a formation energy of −0.721 eV per atom and 13.3 Å³ per atom, and is listed with 4 atoms in its primitive cell. On its own mesh of k-points, that structure's gap is zero in r²SCAN.", "It has no gap, as the valence and conduction bands overlap, by at least 0.47 eV."]}, "run_times": {"relaxation_and_ground_state": ["The learned potential PET-OMat, first guess at the structure, which DFT may not use (4 atoms): 10 s on 4 vCPUs (AMD EPYC).", "r²SCAN single point, 13 runs: from 5 s (4 atoms, 160 k-points, spin-polarised) to 22 s (16 atoms, 144 k-points, spin-polarised, light settings) on 4 vCPUs, summing to 2.3 min.", "r²SCAN single point (16 atoms, 144 k-points, spin-polarised, light settings): 9 s on 16 vCPUs (AMD EPYC).", "r²SCAN relaxation (4 atoms, 686 k-points, spin-polarised, 4 steps): 10 s on 4 vCPUs (AMD EPYC).", "r²SCAN relaxation, 2 runs (spin-polarised): 9 s (8 atoms, 392 k-points, 4 steps) and 15 s (4 atoms, 3,872 k-points, 5 steps) on 16 vCPUs (AMD EPYC).", "r²SCAN single point with band energies, 2 runs (8 atoms, 810 k-points, spin-polarised): 13 s (bands at 207 k-points) and 18 s (bands at 604 k-points) on 16 vCPUs (AMD EPYC).", "r²SCAN single point with band energies, 2 runs (8 atoms, 810 k-points, spin-polarised): 18 s (bands at 11 k-points) and 22 s (bands at 31 k-points) on 4 vCPUs (AMD EPYC).", "Together these used 30 vCPU-minutes."]}}